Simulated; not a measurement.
{"formula": "Ta2Cr4Ge3C3", "space_group": "C2/c", "property": "relaxed structure and formation energy", "method": {"name": "r²SCAN", "program": "dft", "known_error": "On magnetic metals in our tests, it missed measured formation enthalpies by 0.08 eV per atom and volumes by 2% on average. Its competing phases and elements may have used any of our builds. Put on one zero, their energies agreed within 0.13 meV per atom in nine of ten, but about one magnetic run in fifty ended in another state."}, "notes": ["A learned potential took the relaxation's first steps, and DFT finished it. No distortion of lower symmetry was looked for, except any that an order of spins or orbitals brings, so the crystal may be unstable against one.", "The values with spin–orbit coupling rest on a further run, with no atom moved and the spins started along c. All the others leave it out.", "The hull is built from a list of measured and predicted phases of these elements, in the same method. Most of those were relaxed by a learned potential and then loosely by DFT, which in a few left the potential's cell as it was.", "In our tests the cohesive energies of 22 transition metals missed by 0.4 eV per atom on average, and a compound carries its elements' errors in proportion.", "The states at the Fermi level are averaged over about 0.1 eV.", "A label such as Cr1 counts that element's sites, in the structure's order.", "Our list of phases has no other structure of this formula, so none was compared.", "r²SCAN puts the magnetic metals Cr, Fe and Co too low in energy beside many of their compounds, so one that has been made can seem unstable, most of all where that element is among its competing phases. In our tests, the formation energies of CoSb, Co₂P, Zr₂Co, HfCo₂, FeGe, FeSi and Cr₃Si lay about 0.1 to 0.2 eV per atom above measured ones, but those of Pt's alloys with Cr or Fe (CrPt₃, FePt, FePt₃ and Fe₃Pt) lay about as far below.", "A non-collinear magnetic order, of which none was calculated, may be lower.", "r²SCAN can give a metal moments that are too large, or that the real one lacks, and can choose the wrong order."], "caution": "Some of these results are doubtful; see the notes after them.", "values": {"formation_energy_eV_per_atom": -0.196, "energy_above_hull_meV_per_atom": 52, "cohesive_energy_eV_per_atom": 5.56, "band_gap_eV": 0.0, "states_at_fermi_level_per_eV_per_atom": 0.55, "unenhanced_sommerfeld_coefficient_mJ_per_K2_per_mol_of_atoms": 1.31, "density_g_per_cm3": 9.23, "volume_Å3_per_atom": 12.35, "magnetic_order": "antiferromagnetic", "kind_of_order_is_decided_in_this_method": true, "net_moment_μB_per_formula_unit": 0.0, "formation_energy_with_spin_orbit_eV_per_atom": -0.195, "band_gap_with_spin_orbit_eV": 0.0, "states_at_fermi_level_with_spin_orbit_per_eV_per_atom": 0.55, "dimensions_of_bonding": 3, "is_polar": false, "nearest_neighbours_Å": {"Cr–C": 2.04, "Ta–C": 2.14, "Cr–Ge": 2.58}, "neighbours": {"Ta": "3 C (1 at 2.14 and 2 at 2.16 Å), 3 Ge (2 at 2.68 and 1 at 2.69 Å), 8 Cr (2 at 2.87, 4 at 3.08 and 2 at 3.10 Å) and 1 Ta at 3.02 Å", "Cr1 and Cr2": "3 C at 2.04 to 2.06 Å, 3 Ge at 2.58 to 2.59 Å, 5 Cr (2 at 2.72 to 2.73 and 3 at 3.07 to 3.10 Å) and 4 Ta at 2.87 to 3.10 Å", "Ge1 and Ge2": "4 Cr at 2.58 to 2.59 Å, 2 Ta at 2.68 to 2.69 Å and 4 Ge at 2.91 Å", "C1 and C2": "4 Cr at 2.04 to 2.06 Å and 2 Ta at 2.14 to 2.16 Å [CCr₄Ta₂ octahedron, angles 83 to 97°]"}, "lowest_mixture_of_other_formulas": [{"formula": "Cr3GeC", "space_group": "Cmcm", "share_of_atoms": 0.417, "formation_energy_eV_per_atom": -0.04, "structure_is_from": "the Materials Project"}, {"formula": "TaC", "space_group": "Fm-3m", "share_of_atoms": 0.333, "formation_energy_eV_per_atom": -0.688, "structure_is_from": "the Materials Project"}, {"formula": "Cr5Ge3", "space_group": "I4/mcm", "share_of_atoms": 0.133, "formation_energy_eV_per_atom": -0.012, "structure_is_from": "the Materials Project"}, {"formula": "Ge", "share_of_atoms": 0.117}], "energy_above_that_mixture_meV_per_atom": 52}, "structure": {"cell": {"a": 9.245, "b": 5.336, "c": 12.41, "beta": 104.38}, "sites": [["Ta", "8f", 0.0507, 0.084, 0.8993], ["Cr", "8f", 0.1117, 0.4178, 0.0863], ["Cr", "8f", 0.2207, 0.4155, 0.4139], ["Ge", "4e", 0, 0.5428, 0.25], ["Ge", "8f", 0.1867, 0.1039, 0.2496], ["C", "4c", 0.25, 0.25, 0], ["C", "8f", 0.084, 0.2518, 0.5002]], "relaxed_in": "r²SCAN", "before_relaxation": {"source": "a calculated one from the Open Quantum Materials Database", "space_group": "C2/c", "cell": {"a": 9.128, "b": 5.268, "c": 12.531, "beta": 103.81}, "sites": [["Ta", "8f", 0.051, 0.0838, 0.8986], ["Cr", "8f", 0.11, 0.4179, 0.0819], ["Cr", "8f", 0.2226, 0.4158, 0.4183], ["Ge", "4e", 0, 0.5315, 0.25], ["Ge", "8f", 0.1926, 0.1095, 0.249], ["C", "4c", 0.25, 0.25, 0], ["C", "8f", 0.0844, 0.2535, 0.5001]]}}, "notes_on_the_results": {"notes": ["Through its 3 C, Ta shares edges with 1 Ta and 2 Cr, and corners with 1 Ta (Ta–C–Ta 180°) and 8 Cr. Through its 3 C, each Cr shares edges with 1 Ta and 2 Cr, and corners with 4 Ta and 5 Cr (Cr–C–Cr 97 to 180°). That count leaves out Ge.", "The formation energy is relative to bcc Ta, antiferromagnetic bcc Cr, diamond Ge and graphite.", "Against the structure on which the magnetic orders were first compared, the lowest one's relaxation strains the crystal by up to 3.3% and shifts atoms by up to 0.05 Å."]}, "run_times": {"relaxation_and_ground_state": ["The learned potential PET-OMat, first guess at the structure, which DFT may not use (24 atoms): 9 s on 4 vCPUs (AMD EPYC).", "r²SCAN single point (24 atoms, 36 k-points, spin-polarised): 53 s on 4 vCPUs (Intel Xeon).", "r²SCAN single point, 25 runs: from 10 s (24 atoms, 120 k-points, light settings) to 3.3 min (24 atoms, 288 k-points, spin-polarised) on 16 vCPUs, summing to 20 min.", "r²SCAN relaxation, 6 runs: from 34 s (24 atoms, 144 k-points, 7 steps) to 4.8 min (24 atoms, 144 k-points, spin-polarised, 15 steps) on 16 vCPUs, summing to 13 min.", "r²SCAN single point with band energies (24 atoms, 288 k-points, bands at 219 k-points, spin-polarised): 3.7 min on 16 vCPUs (Intel Xeon).", "r²SCAN single point with density of states (24 atoms, 72 k-points, 576-point k-mesh for the density of states, spin-polarised): 2.5 min on 16 vCPUs (Intel Xeon).", "r²SCAN+SOC single point with density of states (24 atoms, 72 k-points, 576-point k-mesh for the density of states): 8.8 min on 16 vCPUs (Intel Xeon).", "Together these used 13 vCPU-hours."]}}